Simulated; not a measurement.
{"formula": "Sr3Ga2Ge3", "space_group": "Cmcm", "property": "electric field gradients and quadrupole couplings", "method": {"name": "r²SCAN", "program": "dft", "known_error": "In our tests on 74 crystals, 83 quadrupole couplings of various elements lay typically 10% from the measured ones, and within 25% four times in five, though small ones can be far off."}, "notes": ["The gradients are for atoms at rest. Vzz is the tensor's principal value of largest size. A coupling is the size of eQVzz/h, for the isotope's tabulated quadrupole moment Q (Stone, IAEA, INDC(NDS)-0833, 2021). A site's number counts its element's sites in the structure's order."], "caution": "Some of these results are doubtful; see the notes after them.", "structure": {"cell": {"a": 4.492, "b": 12.024, "c": 15.053}, "sites": [["Sr", "4c", 0, 0.1573, 0.25], ["Sr", "8f", 0, 0.4314, 0.107], ["Ga", "8f", 0, 0.2619, 0.5977], ["Ge", "4c", 0, 0.8559, 0.25], ["Ge", "8f", 0, 0.1428, 0.0471]], "relaxed_in": "r²SCAN", "starting_structure": "a calculated one from the Alexandria database"}, "values": {"sites": {"Sr1": {"Vzz_1e21_V_per_m2": -4.39, "asymmetry": 0.69, "isotope": "87Sr", "quadrupole_coupling_size_MHz": 32.4, "highest_NQR_line_MHz": 5.19}, "Sr2": {"Vzz_1e21_V_per_m2": 3.27, "asymmetry": 0.99, "isotope": "87Sr", "quadrupole_coupling_size_MHz": 24.1, "highest_NQR_line_MHz": 3.69}, "Ga": {"Vzz_1e21_V_per_m2": 1.9, "asymmetry": 0.62, "Vzz_axis": "at 84° to its shortest bond (to Ge)", "isotope": "69Ga", "quadrupole_coupling_size_MHz": 7.87, "highest_NQR_line_MHz": 4.18}, "Ge1": {"Vzz_1e21_V_per_m2": -15.2, "asymmetry": 0.08, "isotope": "73Ge", "quadrupole_coupling_size_MHz": 72.1, "highest_NQR_line_MHz": 12.0}, "Ge2": {"Vzz_1e21_V_per_m2": 4.68, "asymmetry": 0.57, "isotope": "73Ge", "quadrupole_coupling_size_MHz": 22.2, "highest_NQR_line_MHz": 3.6}}}, "ground_state": {"method": "r²SCAN", "program": "dft", "energy_above_hull_meV_per_atom": 84, "magnetic_order": "none"}, "notes_on_the_results": {"notes": ["By Löwdin's projections, Ga's p orbital along the axis of Vzz holds 0.69 electrons, and the two across it 0.69 each on average. These counts move charge from anions to cations, so they compare only between sites with like neighbours, and to about 0.03 electron. In our tests an imbalance of under 0.2 electron followed the gradient poorly.", "At Sr1, Sr2, Ge1 and Ge2, a coarser mesh of k-points may change the gradient by up to a quarter, or by 0.04 × 10²¹ V/m² where it is small.", "Where the asymmetry is near 1, Vzz's sign and axis say little."]}, "run_times": {"this_property": ["r²SCAN single point with electric field gradients, 2 runs (16 atoms): 18 s (240 k-points) and 33 s (480 k-points) on 16 vCPUs (AMD EPYC).", "r²SCAN single point (16 atoms, 240 k-points): 46 s on 16 vCPUs (AMD EPYC).", "Together these used 26 vCPU-minutes."]}}